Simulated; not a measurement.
{"series": "added H (2 for each (1×1) cell), on bare fcc (110) faces of the class: metal", "what_changes": "the material, and with it the slab's cell and thickness", "about": "These values are gathered from the members' own records, and the series may have further members that aren't given here. A pair of members is compared in the methods that have both. The methods disagree on it if two put it in opposite orders, each by more than any stated margin, and it's otherwise too close to tell if one is within that margin. Signs are counted likewise. A percentage is null where the mean size is within the margin. Agreement between methods doesn't show that they're right.", "quantities": [{"quantity": "the mean energy of 1/2 H₂(g) → H(surface), in eV", "methods_and_checks": [{"for": ["bare Al(110), at 17.8 per nm²", "bare Cu(110), at 22.3 per nm²"], "about": "r²SCAN+rVV10, on the lowest structures that a search on learned potentials and DFT's relaxations found. A mean or a change counts from the starting surface. RPBE and rev-vdW-DF2 are single points on the r²SCAN+rVV10 structures and lattice, and of those only rev-vdW-DF2 has dispersion. The cell keeps the untreated lattice, so a modified layer can be strained. Energies have no zero-point, thermal or spin–orbit terms, and none is a barrier. Against measurements, r²SCAN+rVV10 overbound atoms on metals by a mean 12% of their bonds (28% for halogens), where RPBE erred by 5%, and its shifts of levels were off by 38%. Both missed our marks."}, {"for": ["bare Ni(110), at 23.6 per nm²"], "about": "r²SCAN+rVV10, on the lowest structures that a search on learned potentials and DFT's relaxations found. A mean or a change counts from the starting surface. The cell keeps the untreated lattice, so a modified layer can be strained. Energies have no zero-point, thermal or spin–orbit terms, and none is a barrier. Against measurements, r²SCAN+rVV10 overbound atoms on metals by a mean 12% of their bonds (28% for halogens), where RPBE erred by 5%, and its shifts of levels were off by 38%. Both missed our marks."}], "members": [{"member": "bare Al(110), at 17.8 per nm²", "note": "Back bonds broken in the cell: 27. Added atoms that lie beneath a neighbour: 0. Atoms other than H, N, O, S and halogens that lie over 1.2 Å from the starting places that they best match: 7 Al (up to 2.3 Å). New bonds among the surface's own atoms: 6 Al–Al.", "r²SCAN+rVV10": 0.0, "RPBE": 0.14, "rev-vdW-DF2": 0.02}, {"member": "bare Cu(110), at 22.3 per nm²", "note": "The added atoms lie on the surface, and break none of its back bonds.", "r²SCAN+rVV10": -0.12, "RPBE": 0.15, "rev-vdW-DF2": 0.0}, {"member": "bare Ni(110), at 23.6 per nm²", "note": "The added atoms lie on the surface, and break none of its back bonds. Its own record lists a doubt.", "r²SCAN+rVV10": -0.42, "RPBE": -0.19, "rev-vdW-DF2": -0.37}], "agreement": {"margin": 0.03, "RPBE against r²SCAN+rVV10": {"on_each_member's_sign": {"agree": 1, "disagree": 1, "too_close_to_tell": 1}, "on_each_pair's_order": {"agree": 2, "disagree": 0, "too_close_to_tell": 1}, "mean_difference": 0.213, "mean_absolute_difference_as_percent_of_the_mean_size": 118.5, "mean_absolute_difference_in_changes_between_members_as_percent_of_their_mean_size": 31.0}, "rev-vdW-DF2 against r²SCAN+rVV10": {"on_each_member's_sign": {"agree": 1, "disagree": 0, "too_close_to_tell": 2}, "on_each_pair's_order": {"agree": 2, "disagree": 0, "too_close_to_tell": 1}, "mean_difference": 0.0633, "mean_absolute_difference_as_percent_of_the_mean_size": 35.2, "mean_absolute_difference_in_changes_between_members_as_percent_of_their_mean_size": 23.8}}}, {"quantity": "the change of the work function, in eV", "methods_and_checks": [{"for": ["bare Al(110), at 17.8 per nm²"], "about": "r²SCAN+rVV10, on the lowest structures that a search on learned potentials and DFT's relaxations found. A mean or a change counts from the starting surface. RPBE and rev-vdW-DF2 are single points on the r²SCAN+rVV10 structures and lattice, and of those only rev-vdW-DF2 has dispersion. The cell keeps the untreated lattice, so a modified layer can be strained. Energies have no zero-point, thermal or spin–orbit terms, and none is a barrier. Against measurements, r²SCAN+rVV10 overbound atoms on metals by a mean 12% of their bonds (28% for halogens), where RPBE erred by 5%, and its shifts of levels were off by 38%. Both missed our marks. A rebuilt layer's shift of levels depends on the structure that its search ended in, which all the methods share. In 76 such layers a second search moved it by a mean 22% (0.24 eV) in r²SCAN+rVV10, and by up to 2 eV, with a change of sign. It moved 78 plain overlayers' shifts by a mean 4%, and seven of those by 0.05 to 0.5 eV."}, {"for": ["bare Cu(110), at 22.3 per nm²"], "about": "r²SCAN+rVV10, on the lowest structures that a search on learned potentials and DFT's relaxations found. A mean or a change counts from the starting surface. RPBE and rev-vdW-DF2 are single points on the r²SCAN+rVV10 structures and lattice, and of those only rev-vdW-DF2 has dispersion. The cell keeps the untreated lattice, so a modified layer can be strained. Energies have no zero-point, thermal or spin–orbit terms, and none is a barrier. Against measurements, r²SCAN+rVV10 overbound atoms on metals by a mean 12% of their bonds (28% for halogens), where RPBE erred by 5%, and its shifts of levels were off by 38%. Both missed our marks."}, {"for": ["bare Ni(110), at 23.6 per nm²"], "about": "r²SCAN+rVV10, on the lowest structures that a search on learned potentials and DFT's relaxations found. A mean or a change counts from the starting surface. The cell keeps the untreated lattice, so a modified layer can be strained. Energies have no zero-point, thermal or spin–orbit terms, and none is a barrier. Against measurements, r²SCAN+rVV10 overbound atoms on metals by a mean 12% of their bonds (28% for halogens), where RPBE erred by 5%, and its shifts of levels were off by 38%. Both missed our marks."}], "members": [{"member": "bare Al(110), at 17.8 per nm²", "r²SCAN+rVV10": -0.16, "RPBE": -0.1, "rev-vdW-DF2": -0.08}, {"member": "bare Cu(110), at 22.3 per nm²", "r²SCAN+rVV10": 1.24, "RPBE": 1.19, "rev-vdW-DF2": 1.07}, {"member": "bare Ni(110), at 23.6 per nm²", "note": "Its own record lists a doubt.", "r²SCAN+rVV10": 1.35, "RPBE": 1.09, "rev-vdW-DF2": 0.94}], "agreement": {"margin": 0.03, "RPBE against r²SCAN+rVV10": {"on_each_member's_sign": {"agree": 3, "disagree": 0}, "on_each_pair's_order": {"agree": 2, "disagree": 1}, "mean_difference": -0.0833, "mean_absolute_difference_as_percent_of_the_mean_size": 13.5, "mean_absolute_difference_in_changes_between_members_as_percent_of_their_mean_size": 21.2}, "rev-vdW-DF2 against r²SCAN+rVV10": {"on_each_member's_sign": {"agree": 3, "disagree": 0}, "on_each_pair's_order": {"agree": 2, "disagree": 1}, "mean_difference": -0.167, "mean_absolute_difference_as_percent_of_the_mean_size": 24.0, "mean_absolute_difference_in_changes_between_members_as_percent_of_their_mean_size": 32.5}}}]}